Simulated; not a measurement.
{"formula": "Sr2Ru2Ge2N", "space_group": "C2/m", "property": "relaxed structure and formation energy", "method": {"name": "r²SCAN", "program": "dft", "known_error": "On alloys and other crystals with few anions or none in our tests, it missed measured formation enthalpies by 0.05 eV per atom and volumes by 1.5% on average. Its competing phases and elements may have used any of our builds. Put on one zero, their energies agreed within 0.13 meV per atom in nine of ten, but about one magnetic run in fifty ended in another state."}, "notes": ["A learned potential took the relaxation's first steps, and DFT finished it. No distortion of lower symmetry was looked for, except any that an order of spins or orbitals brings, so the crystal may be unstable against one.", "The hull is built from a list of measured and predicted phases of these elements, in the same method. Most of those were relaxed by a learned potential and then loosely by DFT, which in a few left the potential's cell as it was.", "In our tests the cohesive energies of 22 transition metals missed by 0.4 eV per atom on average, and a compound carries its elements' errors in proportion.", "The states at the Fermi level are averaged over about 0.1 eV.", "The formation energy is relative to fcc Sr (ferromagnetic in r²SCAN, unlike the real metal; the moments lower that metal by about 8 meV per Sr atom), hcp Ru, diamond Ge and N₂ molecules.", "Our list of phases has no other structure of this formula, so none was compared."], "structure": {"cell": {"a": 11.524, "b": 4.092, "c": 7.339, "beta": 125.4}, "sites": [["Sr", "4i", 0.4423, 0, 0.6986], ["Ru", "4i", 0.1832, 0, 0.0708], ["Ge", "4i", 0.1835, 0, 0.736], ["N", "2a", 0, 0, 0]], "relaxed_in": "r²SCAN", "before_relaxation": {"source": "a calculated one from the Alexandria database", "space_group": "C2/m", "cell": {"a": 11.579, "b": 4.17, "c": 7.382, "beta": 126.56}, "sites": [["Sr", "4i", 0.4415, 0, 0.7008], ["Ru", "4i", 0.1862, 0, 0.0767], ["Ge", "4i", 0.1786, 0, 0.7325], ["N", "2a", 0, 0, 0]]}}, "values": {"formation_energy_eV_per_atom": -0.638, "energy_above_hull_meV_per_atom": 0, "cohesive_energy_eV_per_atom": 4.74, "band_gap_eV": 0.0, "states_at_fermi_level_per_eV_per_atom": 0.4, "unenhanced_sommerfeld_coefficient_mJ_per_K2_per_mol_of_atoms": 0.93, "density_g_per_cm3": 6.32, "volume_Å3_per_atom": 20.15, "magnetic_order": "none", "dimensions_of_bonding": 3, "is_polar": false, "nearest_neighbours_Å": {"Ru–N": 1.86, "Ru–Ge": 2.46, "Sr–N": 2.8}, "neighbours": {"Sr": "2 N at 2.80 Å (94° apart), 5 Ge (1 at 3.15 and 4 at 3.33 Å) and 4 Ru (2 at 3.25 and 2 at 3.46 Å) [1 more Ge at 3.88 Å]", "Ru": "1 N at 1.86 Å, 3 Ge at 2.46 Å, 2 Ru at 3.08 Å and 4 Sr (2 at 3.25 and 2 at 3.46 Å)", "Ge": "3 Ru at 2.46 Å and 5 Sr (1 at 3.15 and 4 at 3.33 Å) [1 more Sr at 3.88 Å]", "N": "2 Ru at 1.86 Å (180° apart) and 4 Sr at 2.80 Å [NRu₂Sr₄ octahedron, uneven bonds, angles 86 to 94°]"}, "shortest_distances_of_other_pairs_Å": {"Ge–Ge": 3.59, "Sr–Sr": 3.81}, "lowest_mixture_of_other_formulas": [{"formula": "SrRu2Ge2", "space_group": "Fddd", "share_of_atoms": 0.625, "formation_energy_eV_per_atom": -0.55, "structure_is_by_analogy": true}, {"formula": "Sr3RuN3", "space_group": "P6_3/m", "share_of_atoms": 0.25, "formation_energy_eV_per_atom": -0.717, "structure_is_from": "the Materials Project"}, {"formula": "Sr3Ge2N2", "space_group": "P2_1/m", "share_of_atoms": 0.125, "formation_energy_eV_per_atom": -0.81, "structure_is_from": "the Materials Project"}], "energy_above_that_mixture_meV_per_atom": -14}, "notes_on_the_results": {"notes": ["The relaxed crystal is itself among the listed phases, one from Alexandria.", "No lower state came from starting with parallel or opposed spins."]}, "run_times": {"relaxation_and_ground_state": ["The learned potential PET-MAD, first guess at the structure, which DFT may not use (7 atoms): 9 s on 4 vCPUs (AMD EPYC).", "r²SCAN single point, 6 runs (7 atoms): from 9 s (240 k-points, light settings) to 22 s (240 k-points, spin-polarised, light settings) on 4 vCPUs (AMD EPYC), summing to 81 s.", "r²SCAN single point, 5 runs: from 8 s to 13 s (both of those: 14 atoms, 120 k-points, spin-polarised, light settings) on 16 vCPUs (AMD EPYC), summing to 51 s.", "r²SCAN relaxation (7 atoms, 288 k-points, 6 steps): 13 s on 16 vCPUs (AMD EPYC).", "r²SCAN single point with band energies (7 atoms, 360 k-points, bands at 418 k-points): 11 s on 16 vCPUs (AMD EPYC).", "Together these used 26 vCPU-minutes."]}}